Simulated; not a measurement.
{"formula": "CaYAgTe2Se", "space_group": "Cmcm", "property": "infrared spectrum", "method": {"name": "r²SCAN+rVV10, from the harmonic vibrations at Γ and the Born charges, with the response to a field in r²SCAN", "program": "dft", "known_error": "In our tests of r²SCAN on 200 measured infrared and Raman lines of 41 crystals, half of the frequencies were within 1.6% and nine in ten within 7%, soft ones worst, but no intensity was compared with a measurement."}, "notes": ["By symmetry, the optical modes are 5Ag + 4B1g + B2g + 5B3g, seen in Raman spectra alone; 6B1u + 6B2u + 4B3u, seen in infrared spectra alone; and 2Au, seen in neither.", "Only a few kinds of bond are examined in naming a mode's motion, so it may also stretch others.", "The lines are at their harmonic, transverse frequencies. Stability away from Γ wasn't calculated. Intensities are areas, averaged over directions and for a mole of the formula as it's written. A relative one has the largest as 100, and is null where symmetry forbids the line. Brackets give the direction of the field that is absorbed. Only the main shares of the kinetic energy are given.", "The values leave out spin–orbit coupling.", "The remaining notes are on the crystal's structure and ground state.", "r²SCAN+rVV10 puts Cu's and Ag's filled d levels too high, so such a compound's gap is typically 0.6 to 1.1 eV too narrow, and can close.", "With spin–orbit coupling a gap in r²SCAN+rVV10 is usually too narrow, so it needn't be nearer the real one than the gap without."], "caution": "Some of these results are doubtful; see the notes after them.", "values": {"infrared_active_lines": 16, "strongest_line_cm-1": 132, "its_intensity_km_per_mol": 356, "total_intensity_km_per_mol": 1688, "highest_polar_longitudinal_frequency_cm-1": 208, "lines": [{"frequency_cm-1": 45, "symmetry": "B1u (∥ c)", "relative_intensity": 0, "raman_active": false, "kinetic_energy": "Te 59%, Y 21%"}, {"frequency_cm-1": 46, "symmetry": "Au", "relative_intensity": null, "raman_active": false, "kinetic_energy": "Te 80%, Y 20%"}, {"frequency_cm-1": 51, "symmetry": "B1g", "relative_intensity": null, "raman_active": true, "kinetic_energy": "Ag 73%, Se 22%"}, {"frequency_cm-1": 56, "symmetry": "B3u (∥ a)", "relative_intensity": 1, "raman_active": false, "kinetic_energy": "Ag 56%, Te 30%"}, {"frequency_cm-1": 62, "symmetry": "Ag", "relative_intensity": null, "raman_active": true, "kinetic_energy": "Ag 54%, Te 25%, Se 16%"}, {"frequency_cm-1": 62, "symmetry": "B3g", "relative_intensity": null, "raman_active": true, "kinetic_energy": "Ag 56%, Te 42%"}, {"frequency_cm-1": 73, "symmetry": "B1u (∥ c)", "relative_intensity": 3, "raman_active": false, "kinetic_energy": "Y 31%, Se 29%, Ag 22%"}, {"frequency_cm-1": 76, "symmetry": "B2u (∥ b)", "relative_intensity": 0, "raman_active": false, "kinetic_energy": "Te 54%, Ag 34%"}, {"frequency_cm-1": 84, "symmetry": "B1g", "relative_intensity": null, "raman_active": true, "kinetic_energy": "Te 80%, Ca 18%"}, {"frequency_cm-1": 87, "symmetry": "B3g", "relative_intensity": null, "raman_active": true, "kinetic_energy": "Te 60%, Ca 25%"}, {"frequency_cm-1": 90, "symmetry": "B2g", "relative_intensity": null, "raman_active": true, "kinetic_energy": "Te 100%"}, {"frequency_cm-1": 101, "symmetry": "B1u (∥ c)", "relative_intensity": 51, "raman_active": false, "kinetic_energy": "Ca 72%"}, {"frequency_cm-1": 105, "symmetry": "Ag", "relative_intensity": null, "raman_active": true, "kinetic_energy": "Te 64%, Ca 29%"}, {"frequency_cm-1": 113, "symmetry": "B2u (∥ b)", "relative_intensity": 40, "raman_active": false, "kinetic_energy": "Y 36%, Ca 31%, Te 19%"}, {"frequency_cm-1": 113, "symmetry": "B3u (∥ a)", "relative_intensity": 0, "raman_active": false, "kinetic_energy": "Ca 68%, Y 24%"}, {"frequency_cm-1": 114, "symmetry": "B3g", "relative_intensity": null, "raman_active": true, "kinetic_energy": "Se 42%, Ca 40%, Te 18%"}, {"frequency_cm-1": 118, "symmetry": "B1u (∥ c)", "relative_intensity": 91, "raman_active": false, "kinetic_energy": "Y 37%, Te 29%, Se 17%"}, {"frequency_cm-1": 119, "symmetry": "B1g", "relative_intensity": null, "raman_active": true, "kinetic_energy": "Ca 63%, Te 20%"}, {"frequency_cm-1": 126, "symmetry": "Au", "relative_intensity": null, "raman_active": false, "kinetic_energy": "Y 80%, Te 20%"}, {"frequency_cm-1": 128, "symmetry": "Ag", "relative_intensity": null, "raman_active": true, "kinetic_energy": "Te 46%, Ca 45%"}, {"frequency_cm-1": 130, "symmetry": "B2u (∥ b)", "relative_intensity": 12, "raman_active": false, "kinetic_energy": "Te 44%, Y 21%, Ag 20%", "motion": "stretches Ag–Te"}, {"frequency_cm-1": 132, "symmetry": "B3u (∥ a)", "relative_intensity": 100, "raman_active": false, "kinetic_energy": "Y 54%, Te 25%"}, {"frequency_cm-1": 139, "symmetry": "B1u (∥ c)", "relative_intensity": 8, "raman_active": false, "kinetic_energy": "Se 38%, Te 22%, Y 21%"}, {"frequency_cm-1": 150, "symmetry": "B3g", "relative_intensity": null, "raman_active": true, "kinetic_energy": "Te 68%, Ag 28%", "motion": "stretches Ag–Te"}, {"frequency_cm-1": 152, "symmetry": "B3g", "relative_intensity": null, "raman_active": true, "kinetic_energy": "Se 54%, Ca 33%"}, {"frequency_cm-1": 152, "symmetry": "Ag", "relative_intensity": null, "raman_active": true, "kinetic_energy": "Te 41%, Ag 40%, Se 19%", "motion": "stretches Ag–Te"}, {"frequency_cm-1": 153, "symmetry": "B2u (∥ b)", "relative_intensity": 84, "raman_active": false, "kinetic_energy": "Se 46%, Ca 34%"}, {"frequency_cm-1": 161, "symmetry": "Ag", "relative_intensity": null, "raman_active": true, "kinetic_energy": "Se 55%, Te 25%, Ca 20%"}, {"frequency_cm-1": 163, "symmetry": "B1g", "relative_intensity": null, "raman_active": true, "kinetic_energy": "Se 72%", "motion": "stretches Ag–Se"}, {"frequency_cm-1": 163, "symmetry": "B3u (∥ a)", "relative_intensity": 65, "raman_active": false, "kinetic_energy": "Se 71%", "motion": "stretches Ag–Se"}, {"frequency_cm-1": 164, "symmetry": "B2u (∥ b)", "relative_intensity": 0, "raman_active": false, "kinetic_energy": "Y 43%, Se 25%, Te 16%"}, {"frequency_cm-1": 167, "symmetry": "B1u (∥ c)", "relative_intensity": 5, "raman_active": false, "kinetic_energy": "Y 69%, Te 25%"}, {"frequency_cm-1": 183, "symmetry": "B2u (∥ b)", "relative_intensity": 11, "raman_active": false, "kinetic_energy": "Y 60%, Ca 16%, Te 15%"}]}, "structure": {"cell": {"a": 4.286, "b": 14.223, "c": 10.714}, "sites": [["Ag", "4c", 0, 0.4799, 0.25], ["Ca", "4c", 0, 0.7391, 0.25], ["Y", "4a", 0, 0, 0], ["Te", "8f", 0, 0.3504, 0.0591], ["Se", "4c", 0, 0.0901, 0.25]], "relaxed_in": "r²SCAN+rVV10", "starting_structure": "a calculated one from the Open Quantum Materials Database"}, "ground_state": {"method": "r²SCAN+rVV10", "program": "dft", "energy_above_hull_meV_per_atom": 60, "magnetic_order": "none"}, "notes_on_the_results": {"notes": ["The second strongest line, at 118 cm⁻¹, is 91% as strong as the strongest, so a small error could make them change places.", "The Born charges, as means over directions and each element's atoms, are 0.63 for Ag, 3.00 for Ca, 3.79 for Y, −2.39 for Te and −2.64 for Se. A line's dipole needn't follow from the mean Born charges, since their principal values run from 2.93 to 4.49 for Y and from −2.72 to −1.85 for Te."]}, "run_times": {"this_property": ["r²SCAN+rVV10 finite-difference Γ-point phonons with their ground state (12 atoms, 80 k-points): 63 s on 16 vCPUs (AMD EPYC).", "r²SCAN DFPT permittivity and Born charges with their ground state (12 atoms, 80 k-points, 605-point k-mesh for the density and further k-points of its own for the field's response): 96 s on 16 vCPUs (AMD EPYC).", "Together these used 42 vCPU-minutes."]}}